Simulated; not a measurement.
{"formula": "YZrRh", "space_group": "Pmmn", "property": "relaxed structure and formation energy", "method": {"name": "r²SCAN", "program": "dft", "known_error": "On alloys and other crystals with few anions or none in our tests, it missed measured formation enthalpies by 0.05 eV per atom and volumes by 1.5% on average. Its competing phases and elements may have used any of our builds. Put on one zero, their energies agreed within 0.13 meV per atom in nine of ten, but about one magnetic run in fifty ended in another state."}, "notes": ["A learned potential took the relaxation's first steps, and DFT finished it. No distortion of lower symmetry was looked for, except any that an order of spins or orbitals brings, so the crystal may be unstable against one.", "The hull is built from a list of measured and predicted phases of these elements, in the same method. Most of those were relaxed by a learned potential and then loosely by DFT, which in a few left the potential's cell as it was.", "In our tests the cohesive energies of 22 transition metals missed by 0.4 eV per atom on average, and a compound carries its elements' errors in proportion.", "The states at the Fermi level are averaged over about 0.1 eV.", "The formation energy is relative to hcp Y (ferromagnetic in r²SCAN, unlike the real metal; the moments lower that metal by about 40 meV per Y atom), ω-Zr (lower in r²SCAN than its usual form) and fcc Rh."], "values": {"formation_energy_eV_per_atom": -0.58, "energy_above_hull_meV_per_atom": 85, "cohesive_energy_eV_per_atom": 5.66, "band_gap_eV": 0.0, "states_at_fermi_level_per_eV_per_atom": 0.74, "unenhanced_sommerfeld_coefficient_mJ_per_K2_per_mol_of_atoms": 1.75, "density_g_per_cm3": 7.01, "volume_Å3_per_atom": 22.35, "magnetic_order": "none", "dimensions_of_bonding": 3, "is_polar": false, "nearest_neighbours_Å": {"Zr–Rh": 2.59, "Y–Rh": 2.81}, "neighbours": {"Y": "5 Rh (1 at 2.81 and 4 at 3.09 Å), 4 Zr at 3.48 Å and 2 Y at 3.60 Å", "Zr": "4 Rh (2 at 2.59 and 2 at 3.38 Å, the nearest two 88° apart), 6 Zr (4 at 3.07 and 2 at 3.60 Å) and 4 Y at 3.48 Å", "Rh": "4 Zr (2 at 2.59 and 2 at 3.38 Å) and 5 Y (1 at 2.81 and 4 at 3.09 Å)"}, "shortest_distances_of_other_pairs_Å": {"Rh–Rh": 3.6}, "lowest_mixture_of_other_formulas": [{"formula": "Y5Rh3", "space_group": "P4/ncc", "share_of_atoms": 0.533, "formation_energy_eV_per_atom": -0.737, "structure_is_by_analogy": true}, {"formula": "Zr7Rh3", "space_group": "P6_3mc", "share_of_atoms": 0.444, "formation_energy_eV_per_atom": -0.532, "structure_is_from": "Alexandria"}, {"formula": "Zr", "share_of_atoms": 0.022}], "energy_above_that_mixture_meV_per_atom": 49}, "structure": {"origin_choice": 2, "cell": {"a": 3.602, "b": 4.867, "c": 7.648}, "sites": [["Y", "2a", 0.25, 0.25, 0.143], ["Zr", "2b", 0.25, 0.75, 0.4684], ["Rh", "2a", 0.25, 0.25, 0.7755]], "relaxed_in": "r²SCAN", "before_relaxation": {"source": "a calculated one from the Alexandria database", "space_group": "Pmmn", "origin_choice": 2, "cell": {"a": 3.6, "b": 4.846, "c": 7.726}, "sites": [["Y", "2a", 0.25, 0.25, 0.1439], ["Zr", "2b", 0.25, 0.75, 0.4726], ["Rh", "2a", 0.25, 0.25, 0.7766]]}}, "notes_on_the_results": {"notes": ["The crystal lies 85 meV per atom above another structure of this formula, one built by analogy with a form of YRhGe, in space group Pnma. That structure has a formation energy of −0.665 eV per atom and 22.4 Å³ per atom, and is listed with 12 atoms in its primitive cell. On its own mesh of k-points, that structure's gap is zero in r²SCAN.", "No lower state came from starting with parallel or opposed spins."]}, "run_times": {"relaxation_and_ground_state": ["The learned potential PET-MAD, first guess at the structure, which DFT may not use (6 atoms): 14 s on 4 vCPUs (AMD EPYC).", "r²SCAN single point, 10 runs: from 9 s (6 atoms, 240 k-points, light settings) to 79 s (6 atoms, 240 k-points, spin-polarised, light settings) on 4 vCPUs (Intel Xeon), summing to 4.0 min.", "r²SCAN single point, 3 runs (12 atoms, spin-polarised, light settings): from 10 s (128 k-points) to 18 s (120 k-points) on 16 vCPUs (Intel Xeon), summing to 42 s.", "r²SCAN relaxation (6 atoms, 288 k-points, 6 steps): 1.8 min on 4 vCPUs (Intel Xeon).", "r²SCAN single point with band energies (6 atoms, 336 k-points, bands at 294 k-points): 11 s on 16 vCPUs (Intel Xeon).", "Together these used 38 vCPU-minutes."]}}